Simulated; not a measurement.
{"formula": "Na3GdF7", "space_group": "P1", "property": "band gap", "method": {"name": "HSE06, without phonons or spin–orbit coupling", "program": "dft", "known_error": "We have no test on such magnets, and in our tests on 44 magnetic insulators of 3d metals HSE06 missed the measured gap by 0.7 eV on average."}, "notes": ["HSE06 with spin–orbit coupling isn't set up here for magnets.", "Coordinates of k are in the reciprocal axes of the conventional cell.", "The remaining notes are on the crystal's structure and ground state.", "r²SCAN can choose the wrong magnetic order, or give one to a crystal that really has none."], "caution": "The crystal's structure or ground state is in some doubt; see the notes after the results.", "values": {"band_gap_eV": 2.56, "gap_type": "direct", "valence_top_at": "zone-boundary point k = (0, 0.5, −0.5)", "conduction_bottom_at": "zone-boundary point k = (0, 0.5, −0.5)", "least_direct_gap_eV": 2.56, "band_gap_with_spin_orbit_eV": null}, "structure": {"cell": {"a": 5.659, "b": 5.681, "c": 6.166, "alpha": 115.97, "beta": 116.24, "gamma": 91.16}, "sites": [["Na", "1a", 0, 0, 0], ["Na", "1a", 0.2616, 0.7006, 0.4409], ["Na", "1a", 0.5665, 0.5669, 0.0167], ["Gd", "1a", 0.8697, 0.3012, 0.5687], ["F", "1a", 0.1847, 0.6857, 0.7719], ["F", "1a", 0.186, 0.3368, 0.9666], ["F", "1a", 0.4416, 0.9644, 0.2881], ["F", "1a", 0.6123, 0.1189, 0.7053], ["F", "1a", 0.6423, 0.5989, 0.6817], ["F", "1a", 0.8499, 0.3575, 0.2266], ["F", "1a", 0.9505, 0.9224, 0.3211]], "relaxed_in": "r²SCAN", "starting_structure": "a calculated one from the Alexandria database"}, "ground_state": {"method": "r²SCAN", "program": "dft", "energy_above_hull_meV_per_atom": 74, "band_gap_eV": 1.03, "magnetic_order": "ferrimagnetic", "kind_of_order_is_decided_in_this_method": false}, "notes_on_the_results": {"notes": ["Both edges belong to the majority spin.", "The remaining notes are on the crystal's structure and ground state.", "The crystal's relaxation began in space group Cm with 11 atoms in the primitive cell, and didn't keep that symmetry.", "The magnetic order is undecided, since the lowest states are too close to rank with confidence."]}, "run_times": {"this_property": ["HSE06 single point with band energies (11 atoms, 48 k-points, bands at 7 k-points, spin-polarised): 50 s on 16 vCPUs (Intel Xeon).", "PBEsol+U single point (11 atoms, 3×3×3 k-mesh, spin-polarised): 12 s on 4 vCPUs (Intel Xeon).", "PBEsol+U single point (11 atoms, 3×3×3 k-mesh, spin-polarised): 19 s on 16 vCPUs (Intel Xeon).", "HSE06 single point with band energies, 2 runs (11 atoms, 48 k-points, bands at 7 k-points, spin-polarised): 2.4 to 4.3 min each on 16 vCPUs (Intel Xeon).", "PBEsol+U search for the lowest filling of the orbitals (11 atoms, 3×3×3 k-mesh, spin-polarised, light settings): 12 s on 4 vCPUs (Intel Xeon).", "Together these used 2.1 vCPU-hours."]}}